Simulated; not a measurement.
{"property": "capture of carriers at a defect's level", "host": "zinc-blende GaAs", "formula": "GaAs", "space_group": "F-43m", "defect": "Si on a site of Ga next to a vacancy of As", "symbol": "Si_Ga–v_As", "level": "(+1/0)", "series": ["Capture at the levels of Si_Ga–v_As in zinc-blende GaAs", "Capture at the (+1/0) level of Si_Ga in zinc-blende GaAs, alone and with a neighbouring defect", "Capture at the (+1/0) level of v_As in zinc-blende GaAs, alone and with a neighbouring defect"], "method": "Every value is calculated by DFT, and not measured, in our plane-wave PAW DFT code. Each is under its method's name: the screened hybrid HSE06; DD-r²SCAN, which is r²SCAN with a share of 1/ε∞ = 0.086 of unscreened exact exchange; the middle-range hybrid HISS; or plain r²SCAN, whose gap is too narrow. The cell has 216 sites, on r²SCAN's lattice, with one mean-value k-point and smooth cutoffs centred on 300 eV (HSE06 and HISS) and 360 eV (DD-r²SCAN and r²SCAN). The defect's runs and the band edges take large frozen cores for As. Each charge's start came from a search of many sites, shapes and spins in r²SCAN and HSE06, on an earlier build. HSE06 relaxed those starts. To find two states that a downhill path joins, one charge's structure is then given the other charge and relaxed. Each method relaxed both states at those spins, and followed each along the line through the minima, with closed shells kept unpolarised. Lower electronic states were searched for at both minima's structures, and not at the other points. The points take a looser SCF tolerance than the default, which moved a test's energy by under 0.2 meV. Where the carrier leaves its orbital on the defect, the difference of the two curves is extended as a straight line. Levels have Kumagai and Oba's correction (Phys. Rev. B 89, 195205), and count from that method's own band edges. The ions beyond the cell are added, as a second vibration that a point charge displaces, to the relaxation energies, Huang–Rhys factors, light, barriers and cross-sections. Cross-sections follow Alkauskas, Yan and Van de Walle (Phys. Rev. B 90, 075202), on each method's anharmonic curves. All take HSE06's electron–phonon coupling with the bands within 26 meV of the edge, uncorrected for the cell's charge, and a point charge's Sommerfeld factor at HSE06's harmonic mean mass. That analysis is by our own code. There is no spin–orbit coupling, dispersion term, vibrational entropy or narrowing of the gap by vibrations.", "lab_check": {"result": "This kind missed most of the marks that were set before it was compared with measurements. Only its levels passed. The figures are HSE06's, mostly for Si, Ge and GaN, and no gate oxide or silicon nitride was checked.", "levels": "Passed in HSE06 and DD-r²SCAN, and missed in the other two. 55 of 57 were found, and missed by 0.13 eV on average (10% of the gap), and by up to 0.67. DD-r²SCAN's missed by 0.13, HISS's by 0.18 and r²SCAN's by 0.28. Differences within a host missed by 0.14 eV, which is 90% of their mean size, though those over 0.2 eV had the right sign in 93% of pairs. The only three in oxides (Ga₂O₃ and ZnO) were all about 0.4 eV too shallow (34 to 71% of their depth). HSE06's gaps of GaN and AlN are 8% too narrow, and the other hybrids' 5 to 16% too wide. Oxides' gaps may be further off.", "relaxation_energies": "Missed. 20 were too large by 0.17 eV on average (53% of the measured mean), as an offset and not a factor, and the other hybrids' were larger still. In GaN about 0.07 eV of that comes from how the measured ones are defined. Changes within a host were good to 28%, and those over 0.1 eV had the right sign in 96% of pairs. Ten phonon energies were 37% too low, largely as they leave out the ions beyond the cell.", "light": "Missed. All 16 energies were too low, by 0.45 eV on average (17%; DD-r²SCAN's missed by 12% and HISS's by 11%) and by up to 1.3 in ZnO, though changes over 0.2 eV within a host all had the right sign. Ten widths in GaN were within 11% on average, but their order was unreliable.", "cross_sections": "Missed badly. 30 of 44 got a value. The 16 that release under three times their relaxation energy were off by a median factor of 10, and by up to 10⁵. The other 14 were off by a median factor of about 6,000, and by up to 10¹⁰ or more, nearly all too low, as were all 7 at attractive centres.", "barriers": "Missed. The cross-sections' own had a value for only 11, which missed by 0.02 eV on average, or as much as their size. Of the 16 classical barriers on the curves, 8 were under 0.1 eV, and the rest were 0.12 to 2.3 eV. So a high barrier or a small cross-section here doesn't show that the real capture is slow."}, "known_error": "A random sample, of 69 levels of 25 defects, was repeated in HSE06 in a cell about twice as large, at one k-point. In gaps over 2 eV the levels moved by 0.3% of the gap on average, the relaxation energies by 1.5% of their mean and the barriers by 5% of theirs. In narrower gaps those were 1.3%, 7% and 27%, the last mostly in a few cases. Cross-sections typically moved under twofold, but at worst by over 10⁵ (in Ge). By the later, fuller set of those repeats, about one in nine distances between the minima, and one in seven Huang–Rhys factors, moved by 10% or more. Searching 26 crossings in all coordinates changed their barriers by about 20% of their mean, and lowered 5 by over 0.1 eV. In a small cell, VASP's HSE06 repeated 172 sums of the two relaxation energies to 0.3% of their mean in the wider gaps, and to 0.5% in the narrower. In one more it ended in another electronic state, and was 55% higher. A barrier that rests on an extended curve is rough. Searching 61 defects again, with three times the random moves, found a lower state at 7 of their 183 stable charges (4%).", "definitions": "Q is the mass-weighted distance along the straight line from the higher charge's minimum (x = 0) to the lower's (x = 1). A charge's relaxation energy is its energy at the other's structure above its own minimum. Its phonon energy is from the cell's curvature along Q about that minimum, and its Huang–Rhys factor counts the phonons in its relaxation. A barrier on the curves is the least classical energy at which the two states meet, with the carrier at its band's edge. Tunnelling or a crossing off the line can make a real activation energy far lower, and a repulsive centre's field adds to it. Marcus's is (released − λ)²/4λ, for the mean relaxation energy λ, where the two are within twofold. A capture is inverted if it releases more than the final charge's relaxation energy. Light's energies are vertical ones, between the level and that band's edge. They're given where they lie in the gap and both charges keep the carrier on the defect, and don't show that it glows. A width is at half height, for a Gaussian. It takes one vibration along the line for all those in the cell, and so is narrower than they would give wherever soft and stiff ones both take part. A cross-section is for direct capture by many phonons alone, into one final structure, and is the coefficient over √(3kT/m), with the density-of-states mass. It leaves out capture through excited or hydrogen-like states, other vibrations, Auger capture and light, so a real one can be far larger. The carrier is taken to be in its band, though many oxides trap holes by themselves. A host's atom between the sites, with an empty site beside it, has sometimes just swung aside by about 1 Å, with its bonds whole. A small v is a vacancy.", "notes_with_values_in_HSE06_unless_they_name_another_method": ["Some of these results are doubtful; see the notes after them."], "band_gap_eV": {"HSE06": 1.35, "DD-r²SCAN": 1.35, "HISS": 1.72, "r²SCAN": 0.96}, "level_above_valence_band_eV": {"HSE06": 0.28, "DD-r²SCAN": 0.34, "HISS": 0.52, "r²SCAN": 0.13}, "distance_between_the_minima_u½Å": {"HSE06": 2.76, "DD-r²SCAN": 2.79, "HISS": 2.89, "r²SCAN": 2.74}, "longest_move_of_an_atom_Å": {"HSE06": 0.26, "DD-r²SCAN": 0.29, "HISS": 0.31, "r²SCAN": 0.24}, "part_of_each_relaxation_energy_from_ions_beyond_the_cell_eV": 0.01, "states": [{"charge": 1, "net_spin_μB": 1, "structure_in_HSE06": "One Si lies on a 4-fold site of Ga, with 3 As at 2.39 Å. A 4-fold site of As is empty, 2.46 Å from the Si.", "relaxation_energy_eV": {"HSE06": 0.24, "DD-r²SCAN": 0.25, "HISS": 0.32, "r²SCAN": 0.21}, "phonon_energy_meV": {"HSE06": 16, "DD-r²SCAN": 16, "HISS": 17, "r²SCAN": 15}, "Huang_Rhys_factor": {"HSE06": 15.0, "DD-r²SCAN": 15.0, "HISS": 18.0, "r²SCAN": 13.0}}, {"charge": 0, "net_spin_μB": 0, "structure_in_HSE06": "One Si lies on a 4-fold site of Ga, with 3 As at 2.44 to 2.46 Å. A 4-fold site of As is empty, 2.20 Å from the Si. Of the host's other atoms, these have drawn together: Ga–Ga from 4.01 to 2.77 Å.", "relaxation_energy_eV": {"HSE06": 0.31, "DD-r²SCAN": 0.34, "HISS": 0.4, "r²SCAN": 0.28}, "phonon_energy_meV": {"HSE06": 19, "DD-r²SCAN": 20, "HISS": 21, "r²SCAN": 18}, "Huang_Rhys_factor": {"HSE06": 16.0, "DD-r²SCAN": 17.0, "HISS": 19.0, "r²SCAN": 15.0}}], "electron_capture": {"reaction": "Si_Ga–v_As(+1) + e⁻ → Si_Ga–v_As(0)", "centre": "attractive", "energy_released_eV": {"HSE06": 1.06, "DD-r²SCAN": 1.01, "HISS": 1.2, "r²SCAN": 0.83}, "barrier_rests_on_an_extended_curve_in": "HSE06, DD-r²SCAN, HISS and r²SCAN", "barrier_on_the_curves_eV": {"HSE06": 0.38, "DD-r²SCAN": 0.29, "HISS": 0.39, "r²SCAN": 0.22}, "Marcus's_barrier_eV": {"HSE06": 0.55, "DD-r²SCAN": 0.43, "HISS": 0.49, "r²SCAN": 0.35}, "emitted_light_eV": {"HSE06": 0.75, "DD-r²SCAN": 0.67, "HISS": 0.8, "r²SCAN": 0.55}, "its_width_at_0_K_eV": {"HSE06": 0.19, "DD-r²SCAN": 0.2, "HISS": 0.21, "r²SCAN": 0.17}, "absorbed_light_that_frees_the_carrier_eV": {"HSE06": 1.31, "DD-r²SCAN": 1.26, "HISS": 1.52}, "doubts_on_the_cross_section": "In HSE06 the capture releases over three times its relaxation energy, where one vibration gives far too little, and other routes usually take over. An attractive centre often captures much faster through its hydrogen-like states.", "direct_multiphonon_cross_section_at_300_K_cm²": {"HSE06": 1.1e-21, "DD-r²SCAN": 1.8e-20, "HISS": 7.4e-22, "r²SCAN": 1.7e-19}, "its_range_among_the_hybrids_in_decades": 1.4, "in_HSE06": {"coupling_eV_per_u½Å": 0.0013, "coupling_taken_at": "Si_Ga–v_As(0)", "Sommerfeld_factor_at_300_K": 3.2, "coefficient_at_300_K_cm³_per_s": 5.1e-14, "cross_section_cm²": {"150 K": "under 1e-24", "450 K": 3.1e-20}, "its_activation_energy_near_300_K_eV": 0.24}}, "hole_capture": {"reaction": "Si_Ga–v_As(0) + h⁺ → Si_Ga–v_As(+1)", "centre": "neutral", "energy_released_eV": {"HSE06": 0.28, "DD-r²SCAN": 0.34, "HISS": 0.52, "r²SCAN": 0.13}, "barrier_rests_on_an_extended_curve_in": "HSE06, DD-r²SCAN and HISS", "barrier_on_the_curves_eV": {"HSE06": 0.0, "DD-r²SCAN": 0.01, "HISS": 0.04, "r²SCAN": 0.01}, "Marcus's_barrier_eV": {"HSE06": 0.0, "DD-r²SCAN": 0.0, "HISS": 0.02, "r²SCAN": 0.01}, "emitted_light_eV": {"DD-r²SCAN": 0.09, "HISS": 0.2}, "absorbed_light_that_frees_the_carrier_eV": {"HSE06": 0.6, "DD-r²SCAN": 0.68, "HISS": 0.92, "r²SCAN": 0.41}, "doubts_on_the_cross_section": "A value over 7.3e-14 cm² passes what s-wave scattering allows at 300 K, so it only shows that the capture is very fast.", "direct_multiphonon_cross_section_at_300_K_cm²": {"HSE06": 7.5e-14, "DD-r²SCAN": 6.5e-14, "HISS": 2.4e-14, "r²SCAN": 3.7e-14}, "its_range_among_the_hybrids_in_decades": 0.5, "in_HSE06": {"coupling_eV_per_u½Å": 0.027, "coupling_taken_at": "Si_Ga–v_As(+1)", "Sommerfeld_factor_at_300_K": 1.0, "coefficient_at_300_K_cm³_per_s": 1.1e-06, "cross_section_cm²": {"150 K": 1.3e-13, "450 K": 5.3e-14}, "its_activation_energy_near_300_K_eV": -0.02}}, "agreement_between_methods": {"the_level_lies": {"in the gap's lower half": "HSE06, DD-r²SCAN, HISS and r²SCAN"}, "the_lower_barrier_on_the_curves_is": {"the hole's": "HSE06, DD-r²SCAN, HISS and r²SCAN"}, "the_electron's_capture_is": {"inverted": "HSE06, DD-r²SCAN, HISS and r²SCAN"}, "the_hole's_capture_is": {"inverted": "HSE06, DD-r²SCAN and HISS", "not inverted": "r²SCAN"}, "range_of_λ_among_the_hybrids_as_percent_of_its_mean": 27}, "atoms_in_HSE06": {"orbital_that_takes_the_carrier": "By Löwdin's projections at x = 0.5 and one k-point, which can make like atoms differ, it has 37% on Si1 (mostly p), and 10% on the half of the atoms that is furthest from the defect.", "bonds_and_near_distances_that_change_most_Å_from_+1_to_0": ["Ga3–Si1 4.344 → 4.101", "Ga2–Ga1 2.985 → 2.769", "Si1–Ga1 3.740 → 3.539", "Ga2–Si1 3.742 → 3.543", "As1–Si1 2.386 → 2.459", "Ga2–As5 2.599 → 2.661", "As4–Ga1 2.599 → 2.661", "As3–Si1 2.389 → 2.441", "As2–Si1 2.389 → 2.441"], "shortest_distances_between_a_vacancy's_neighbours_Å": ["Ga–Ga 2.99 → 2.77 (4.01 in the perfect crystal)", "Si–Ga 3.74 → 3.54 (4.01 in the perfect crystal)", "Ga–Si 3.74 → 3.54 (4.01 in the perfect crystal)", "Ga–Ga 4.05 → 4.03 (4.01 in the perfect crystal)", "Ga–Ga 4.05 → 4.04 (4.01 in the perfect crystal)", "Ga–Si 4.34 → 4.10 (4.01 in the perfect crystal)"], "columns": "atom | place at x = 0, in Å from the defect's middle | move to x = 1, in Å | moments at x = 0 and 1, in μB | Bader charges likewise", "nearest_atoms": ["Si1 | 0.71 -0.71 0.71 | -0.17 0.11 -0.17 | 0.39 0.00 | 0.87 0.67", "Ga1 | 0.33 2.06 -1.78 | -0.10 0.05 0.06 | 0.05 0.00 | 0.56 0.58", "Ga2 | -1.78 2.06 0.34 | 0.06 0.05 -0.10 | 0.05 0.00 | 0.56 0.58", "As1 | 2.10 0.64 2.10 | -0.04 -0.05 -0.04 | 0.05 0.00 | -0.87 -0.85", "As2 | 2.10 -2.11 -0.64 | -0.01 0.00 0.04 | 0.06 0.00 | -0.86 -0.86", "As3 | -0.64 -2.11 2.10 | 0.04 0.00 -0.01 | 0.06 0.00 | -0.86 -0.86", "Ga3 | -2.36 -0.91 -2.36 | 0.01 -0.02 0.01 | 0.00 0.00 | 0.74 0.75", "As4 | 1.94 0.77 -3.36 | -0.04 0.01 0.04 | 0.00 0.00 | -0.78 -0.77", "As5 | -3.36 0.77 1.94 | 0.04 0.01 -0.04 | 0.00 0.00 | -0.78 -0.77"]}, "curves_in_HSE06": {"columns": "x | Q in u½Å | the cell's energy in eV above its own minimum, of Si_Ga–v_As(+1) | of Si_Ga–v_As(0). Brackets mark a point that the curve leaves out, as one charge's electrons are changing their state there or before it, and a dash one that wasn't obtained.", "points": ["-3.84 | -10.58 | 2.085 | –", "-2.68 | -7.40 | 1.261 | (2.514)", "-1.66 | -4.58 | 0.574 | (1.702)", "-0.78 | -2.16 | 0.135 | 0.877", "0.00 | 0.00 | 0.000 | 0.300", "0.25 | 0.69 | 0.014 | 0.172", "0.50 | 1.38 | 0.057 | 0.078", "0.75 | 2.07 | 0.128 | 0.020", "1.00 | 2.76 | 0.227 | 0.000", "1.66 | 4.59 | (0.576) | 0.150", "2.32 | 6.39 | – | 0.613", "2.97 | 8.18 | – | 1.412", "3.63 | 10.02 | – | 2.618"]}, "repeats": {"HSE06_in_64_sites_at_one_k_point": {"level_above_valence_band_eV": 0.12, "distance_u½Å": 2.62, "relaxation_energies_eV": [0.27, 0.4], "barriers_eV": {"electron": 0.39, "hole": 0.03}, "sum_of_that_cell's_own_two_relaxation_energies_at_those_structures_eV": {"HSE06 in our DFT code": 0.629, "HSE06 in VASP 6.6.1, at 600 eV": 0.633}}}, "host_crystal": {"primitive_cell_Å": ["2.8340 -2.8341 0.0000", "-2.8340 0.0000 -2.8340", "2.8340 2.8341 0.0000"], "supercell_matrix": [[3, 6, 3], [3, 0, 3], [3, 0, -3]], "nearest_image_Å": 17, "means_over_directions_in_r²SCAN": {"optical_permittivity": 11.67, "static_permittivity": 13.6, "mean_longitudinal_optical_phonon_meV": 36}, "masses_of_one_band_and_valley_in_HSE06": {"electron": {"density_of_states": 0.061, "harmonic_mean": 0.061}, "hole": {"density_of_states": 0.58, "harmonic_mean": 0.13}}}, "notes_on_the_results": {"notes_with_values_in_HSE06_unless_they_name_another_method": ["Si_Ga–v_As(+1) is never the lowest charge (a negative U), by at least 0.20 eV: +2 and 0 are equal at 0.48 eV from the valence band's edge.", "In this host bonds that should be equal can come out slightly unequal. "]}, "run_times": ["HSE06 relaxation and search for lower electronic states in our DFT code, 3 runs (215 atoms): 23 to 33 s each on one H100.", "HSE06 in our DFT code: both charges' relaxations, the points of both curves, and the searches for lower electronic states, 2 runs (63 to 215 atoms): 74 to 212 s each on one H100.", "HSE06 relaxation of the perfect supercell, and band edges in the primitive cell, in our DFT code (216 atoms): 13 s on one H200.", "HSE06 electron–phonon couplings with the band edges in our DFT code (215 atoms): 173 s on one H100.", "DD-r²SCAN in our DFT code: both charges' relaxations, the points of both curves, and the searches for lower electronic states (215 atoms): 298 s on one H100.", "DD-r²SCAN relaxation of the perfect supercell, and band edges in the primitive cell, in our DFT code (216 atoms): 17 s on one H100.", "HISS in our DFT code: both charges' relaxations, the points of both curves, and the searches for lower electronic states (215 atoms): 257 s on one H100.", "HISS relaxation of the perfect supercell, and band edges in the primitive cell, in our DFT code (216 atoms): 24 s on one H100.", "r²SCAN in our DFT code: both charges' relaxations, the points of both curves, and the searches for lower electronic states (215 atoms): 1,138 s on 32 vCPUs (AMD EPYC).", "r²SCAN relaxation of the perfect supercell, and band edges in the primitive cell, in our DFT code (216 atoms): 34 s on 32 vCPUs (AMD EPYC).", "HSE06 relaxation of the perfect supercell, and band edges in the primitive cell, in our DFT code (64 atoms): 10 s on one H100."]}